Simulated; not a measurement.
{"formula": "InSiSe3", "space_group": "P-31m", "property": "doping limits", "method": {"name": "r²SCAN+rVV10 supercells of the charged native defects, at one k-point, corrected for their size, and set against HSE06's band edges", "program": "VASP 6.6.1, with our DFT code for the band edges and the permittivity, and pydefect 0.10.1 for the correction", "known_error": "Where two crystals' limits differed by 0.75 eV or more, the one with the lower value had reached the higher measured carrier density in 26 of 26 p-type pairs, mostly against three oxides, and 36 of 47 n-type ones, and in wide gaps the limits can be too hopeful by 0.7 eV or more."}, "notes": ["The limits are from vacancies of In, Si and Se; the vacancy of a whole Si₂Se₆ group; interstitial In, Si and Se; the antisites In on Si, In on Se, Si on In, Si on Se, Se on In and Se on Si. Net charges are in brackets, with any spin. The elements' usual charges are no guide here, so each is taken with its electrons paired at growing charges of both signs, up to one that is too great for it, and beyond 4 only as far as its ions' full charges lead. Unpaired electrons are tried where one of those states has a level for them. A listed state needn't be the defect's stable one anywhere in the gap, and at a high charge may include carriers that the host traps beside it. A defect that rebuilds its bonds in a way that wasn't calculated may cost less, which would make a limit too hopeful. No group was calculated as an interstitial. The supercell has 60 atoms, and its images lie 11.3 Å apart. There, at one mean-value k-point, away from Γ, VASP relaxed 171 defect structures with PBEsol, and then, with r²SCAN+rVV10, each defect's best at each charge that it held. A relaxation stops, often at its first step in the second functional, once it is predicted to gain under 4 meV more in the first or 8 meV in the second, and that gain is counted. One that runs out of steps may have up to 50 meV left. The size correction (after Kumagai and Oba) uses a static permittivity of 6.4 to 16.7 by axis.", "A limit is the Fermi level at which the first of these native defects costs nothing, and says nothing of whether a dopant dissolves or is shallow.", "The remaining notes are on the crystal's structure and ground state.", "The gap in r²SCAN+rVV10 is typically 20 to 30% too narrow, by our tests."], "structure": {"cell": {"a": 6.519, "c": 6.788}, "sites": [["In", "2c", "1/3", "2/3", 0], ["Si", "2e", 0, 0, 0.1677], ["Se", "6k", 0.3362, 0, 0.2608]], "relaxed_in": "r²SCAN+rVV10", "starting_structure": "a calculated one, made by putting other elements into a structure from the Materials Project or the Crystallography Open Database and relaxing it with the learned potential PET-OMat"}, "values": {"host_band_gap_eV": 1.64, "p_type_limit_above_valence_band_eV": 0.46, "n_type_limit_below_conduction_band_eV": -0.62, "growth_for_these_limits": "the best for each doping"}, "ground_state": {"method": "r²SCAN+rVV10", "program": "our DFT code", "energy_above_hull_meV_per_atom": 0, "magnetic_order": "none"}, "notes_on_the_results": {"notes": ["Aligned by the mean electrostatic potential, HSE06's valence-band top lies 0.25 eV below r²SCAN+rVV10's, and its conduction-band bottom 0.14 eV above r²SCAN+rVV10's, whose gap is 1.25 eV with the supercell's settings. The chemical potentials are bounded by the crystal's competing phases, calculated in our DFT code with r²SCAN+rVV10 at 0 K. Any lower form of its own formula is ignored.", "p-type limit: 0.46 eV, counted from the valence-band top into the gap. With the Fermi level there, interstitial In (3+) costs nothing. This is in the growth that favours p-type doping most, with chemical potentials, counted from the elements at 0 K, of −1.36 eV for In, −1.10 eV for Si and −0.21 eV for Se, in equilibrium with solid SiSe₂ (structure by analogy) and solid In₂Se₃ from the Materials Project. The limit depends on how stable solid SiSe₂ really is, for which only a predicted structure was used.", "In that growth, with the Fermi level at the valence-band top, the formation energies, in the order in which the donors would pin it, are −1.37 eV for interstitial In (3+), −0.21 eV for interstitial In (2+, spin 1/2), −0.29 eV for interstitial Si (4+), −0.05 eV for the Si vacancy (2+), 0.02 eV for interstitial Se (4+), 0.25 eV for In on Se (3+), 0.28 eV for interstitial Si (3+, spin 1/2), 0.36 eV for interstitial Se (3+, spin 1/2), 0.57 eV for interstitial Si (2+), 0.69 eV for Se on Si (2+), 0.36 eV for In on Si (+), 0.49 eV for the Si vacancy (+, spin 1/2), 1.14 eV for the Se vacancy (2+), 1.21 eV for In on Se (2+, spin 1/2), 0.61 eV for Si on In (+), 1.23 eV for interstitial Se (2+), 2.57 eV for Si on Se (4+), 0.71 eV for Se on Si (+, spin 1/2), 2.41 eV for Si on Se (3+, spin 1/2), 0.87 eV for Se on In (+), 1.03 eV for interstitial In (+), 2.33 eV for Si on Se (2+), 4.80 eV for the Si₂Se₆ vacancy (4+), 1.50 eV for the Se vacancy (+, spin 1/2), 1.56 eV for interstitial Se (+, spin 1/2), 4.91 eV for the Si₂Se₆ vacancy (3+, spin 1/2), 2.24 eV for In on Se (+), 4.52 eV for the Si₂Se₆ vacancy (2+), 3.09 eV for Si on Se (+, spin 1/2), 3.83 eV for the In vacancy (+) and 4.92 eV for the Si₂Se₆ vacancy (+, spin 1/2). Where a defect costs more at a greater charge, by these energies it never takes that charge with the Fermi level in the gap. For a lower form of interstitial Se (2+) and Si on Se (6+) there is only a rough estimate from PBEsol, by which each would pin the Fermi level later. Interstitial In (3+) has 6 Se at 2.74 Å.", "n-type limit: −0.62 eV, counted from the conduction-band bottom into the gap, and so inside the band. Only with the Fermi level there would the In vacancy (3−) cost nothing. This is in the growth that favours n-type doping most, with chemical potentials, counted from the elements at 0 K, of −0.42 eV for In, 0.00 eV for Si and −0.89 eV for Se, in equilibrium with elemental Si and solid InSe from the Materials Project.", "In that growth, with the Fermi level at the conduction-band bottom, the formation energies, in the order in which the acceptors would pin it, are 1.87 eV for the In vacancy (3−), 1.45 eV for the Si vacancy (2−), 1.95 eV for the Se vacancy (2−), 1.04 eV for In on Si (−), 2.15 eV for Si on Se (2−), 2.18 eV for the In vacancy (2−, spin 1/2), 4.69 eV for Se on Si (4−), 1.39 eV for Si on In (−), 4.27 eV for Se on In (3−), 5.94 eV for the Si₂Se₆ vacancy (4−), 2.98 eV for interstitial Si (2−), 4.56 eV for Se on Si (3−, spin 1/2), 3.37 eV for interstitial Se (2−), 3.39 eV for Se on Si (2−), 1.71 eV for the Se vacancy (−, spin 1/2), 3.63 eV for Se on In (2−, spin 1/2), 5.64 eV for the Si₂Se₆ vacancy (3−, spin 1/2), 2.00 eV for In on Se (−), 4.14 eV for the Si₂Se₆ vacancy (2−), 2.19 eV for Si on Se (−, spin 1/2), 2.43 eV for the Si vacancy (−, spin 1/2), 2.49 eV for interstitial In (−), 3.08 eV for interstitial Si (−, spin 1/2), 3.13 eV for Se on In (−), 3.15 eV for the In vacancy (−, spin 1), 3.61 eV for Se on Si (−, spin 1/2) and 3.91 eV for the Si₂Se₆ vacancy (−, spin 1/2). Where a defect costs more at a greater charge, by these energies it never takes that charge with the Fermi level in the gap. Around the In vacancy (3−), its 6 nearest Se (at first 2.80 Å away) move about 0.05 Å outwards.", "The In vacancy (3+), the In vacancy (2+), the Si vacancy (4+), the Si vacancy (3+), the Se vacancy (4+), the Se vacancy (3+), In on Si (3+), In on Si (2+), In on Se (5+), In on Se (4+), Si on In (3+), Si on In (2+), Se on In (3+), Se on In (2+), Se on Si (4+) and Se on Si (3+) are left out, since each doesn't hold that charge here, and takes electrons from the valence band or from distant atoms. The Si vacancy (4−), the Si vacancy (3−), the Se vacancy (4−), the Se vacancy (3−), interstitial In (3−), interstitial In (2−), interstitial Si (4−), interstitial Si (3−), interstitial Se (4−), interstitial Se (−), interstitial Se (3−), In on Si (3−), In on Si (2−), In on Se (3−), In on Se (2−), Si on In (3−), Si on In (2−), Si on Se (4−), Si on Se (3−), Se on In (5−), Se on In (4−), Se on Si (6−) and Se on Si (5−) are left out, since each doesn't hold that charge here, and gives electrons to the conduction band or to distant atoms. Whether a defect holds a charge was tested only in PBEsol or r²SCAN, so a state that is left out might be held with the Fermi level between r²SCAN's band edge and HSE06's. The n-type limit lies beyond r²SCAN's own band edge, so such a state could pin the Fermi level sooner. A hole or an electron in a wide orbital that is made of a band's own states is taken to move with that band's edge from r²SCAN to HSE06. The formation energies above include that change, which is 1.00 eV for the In vacancy (+), 0.25 eV for the Si₂Se₆ vacancy (3+, spin 1/2), 0.50 eV for Si on Se (4+), 0.25 eV for Si on Se (3+, spin 1/2), 0.25 eV for the In vacancy (−, spin 1), 0.25 eV for the Si vacancy (−, spin 1/2), 0.28 eV for Se on In (3−) and 0.14 eV for Se on Si (3−, spin 1/2)."]}, "run_times": {"this_property": ["Our DFT code, r²SCAN single point, 2 runs (10 atoms): 7 s (4×4×4 k-mesh) and 15 s (192 k-points) on 4 vCPUs (Intel Xeon).", "Our DFT code, r²SCAN single point with band energies, 4 runs (10 atoms): from 7 s (4×4×4 k-mesh, bands at 15 k-points) to 13 s (4×4×4 k-mesh, bands at 55 k-points) on 4 vCPUs, summing to 40 s.", "Our DFT code, HSE06 single point with band energies (10 atoms, 4×4×4 k-mesh, bands at 3 k-points): 64 s on 16 vCPUs (AMD EPYC).", "Our DFT code, r²SCAN DFPT Γ-point phonons, permittivity and Born charges with their ground state (10 atoms, 4×4×4 k-mesh, 6×6×6 k-mesh for the density and further k-points of its own for the field's response): 80 s on 16 vCPUs (AMD EPYC).", "pydefect, finite-size charge corrections, 230 runs: 2 to 4 s each on 4 vCPUs, summing to 11 min.", "Its runs, timed or not, include those on the perfect crystal, and any on an element, but not those behind its hull of competing phases."]}}